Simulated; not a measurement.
{"formula": "ThPt", "space_group": "Cmcm", "property": "phonon-limited electrical resistivity", "method": {"name": "Harmonic phonons and their coupling to the electrons by linear response in PBEsol, with spin–orbit coupling, and then the Boltzmann equation, whose result our own script scales to the converged plasma energy", "program": "dft", "known_error": "In our tests on 16 heavy metals it gave 0.6 to 1.3 times the measured resistivities, and typically 0.85 times."}, "notes": ["The mesh of phonons stands for a supercell 11 Å wide. The electrons' smearing of 0.4 eV, with which the phonons were calculated, can hide a weak charge-density wave. For the sums over the Fermi surface, the phonons and their coupling were interpolated onto a much denser mesh.", "The resistivity that is given without an axis is the inverse of the conductivity's mean over directions, the mean free path is a mean too, and the plasma energy a root mean square.", "In our tests on 19 superconductors, which were without spin–orbit coupling, λ in PBEsol missed the value inferred from experiment by a factor of 1.4 on average.", "It's in PBEsol since we don't run r²SCAN's linear response with spin–orbit coupling."], "caution": "Some of these results are doubtful; see the notes after them.", "values": {"resistivity_300K_microohm_cm": 18, "resistivity_by_axis_300K_microohm_cm": {"a": 17, "b": 20, "c": 18}, "resistivity_rise_300K_percent_per_K": 0.34, "resistivity_77K_microohm_cm": 4.0, "resistivity_of_8nm_wire_along_best_of_three_axes_300K_microohm_cm": 28, "current_weighted_mean_free_path_300K_nm": 8.0, "drude_lifetime_300K_fs": 13, "electronic_thermal_conductivity_by_wiedemann_franz_300K_W_per_m_K": 40, "plasma_energy_eV": 4.6, "plasma_energy_by_axis_eV": {"a": 4.9, "b": 4.4, "c": 4.5}, "root_mean_square_fermi_speed_1e6_m_per_s": 0.55, "states_of_both_spins_at_fermi_level_per_eV_per_atom": 0.66, "electron_phonon_coupling_lambda": 0.35, "transport_electron_phonon_coupling": 0.34, "phonon_energy_below_which_half_of_the_transport_coupling_lies_meV": 8.8, "phonon_energy_below_which_half_of_the_resistivity_at_77K_lies_meV": 8.4}, "structure": {"cell": {"a": 3.934, "b": 11.284, "c": 4.446}, "sites": [["Th", "4c", 0, 0.136, 0.25], ["Pt", "4c", 0, 0.4037, 0.25]], "relaxed_in": "r²SCAN", "starting_structure": "a calculated one from the Materials Project"}, "ground_state": {"method": "r²SCAN", "program": "dft", "energy_above_hull_meV_per_atom": 0, "magnetic_order": "none"}, "notes_on_the_results": {"notes": ["The values aren't for the structure given, but for the one to which it relaxes again in PBEsol without spin–orbit coupling, where its volume is 3.2% smaller.", "In μΩ cm, the resistivity is 1207 times the transport coupling, λ_tr, over the square of the plasma energy in eV, times 0.99 for how fully 300 K excites the phonons, and times 0.96 for the rest: the current favours the states that scatter least, and the bands change within kT of the Fermi level. The rise with temperature and the value at 77 K are by Ziman's formula, which at 77 K lay 10 to 80% above the full Boltzmann equation in our tests.", "The wire is a square one along a, the best of three directions at right angles, whose walls scatter every electron diffusely. Wires in other directions may differ: in our two tests on cubic metals, they gave up to 7% more in NiAl, and about twice as much in ReO₃.", "The mean free path isn't scaled to the converged plasma energy, and its convergence with the mesh for the Fermi surface wasn't checked. With an eighth of the points on the mesh for the Fermi surface, the resistivity comes out within 1%, and the wire's differs by under 1%. The full mesh's density of states is within 3% of the converged one. The phonons' own mesh wasn't refined. The phonons were calculated directly at none of the wavevectors that would double the primitive cell, so an instability there could be missed."]}, "run_times": {"this_property": ["PBEsol single point (4 atoms, 100 k-points): 4 s on 4 vCPUs (Intel Xeon).", "PBEsol relaxation (4 atoms, 420 k-points, 6 steps): 16 s on 4 vCPUs (Intel Xeon).", "PBEsol relaxation (4 atoms, 2,160 k-points, 6 steps): 18 s on 16 vCPUs (Intel Xeon).", "PBEsol+SOC DFPT electron–phonon coupling with its ground state, Boltzmann resistivity and Eliashberg equations (4 atoms, 405 k-points, 15-point q-mesh, 7,680-point fine k- and q-mesh): 96 min on 60 vCPUs (Intel Xeon).", "Together these used 97 vCPU-hours."]}}